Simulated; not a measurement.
{"formula": "Sc2WIr5B2", "space_group": "P4/mbm", "property": "Mössbauer parameters", "of": {"nucleus": "193Ir"}, "method": {"name": "r²SCAN", "program": "dft", "known_error": "These runs use's own PAW data, which differ from the ground state's."}, "notes": ["Spin–orbit coupling is left out, which can move the gradients at and beside W and Ir. In our tests it moved some heavy elements' by next to nothing, and Bi's in Bi₂Se₃ by over half.", "Where the asymmetry is near 1, the signs and Vzz's axis say little."], "values": {"sites": {"Ir1": {"isomer_shift_mm_per_s": 0.6, "quadrupole_splitting_mm_per_s": 1.95, "Vzz_1e21_V_per_m2": 11.5, "asymmetry": 0.77, "Vzz_axis": "along c"}, "Ir2": {"isomer_shift_mm_per_s": 0.58, "quadrupole_splitting_mm_per_s": -2.13, "Vzz_1e21_V_per_m2": -12.3, "asymmetry": 0.88, "Vzz_axis": "at right angles to c"}}, "mean_isomer_shift_mm_per_s": 0.58}, "structure": {"cell": {"a": 9.195, "c": 3.266}, "sites": [["Sc", "4g", 0.1763, 0.6763, 0], ["W", "2a", 0, 0, 0], ["Ir", "2c", 0, 0.5, 0.5], ["Ir", "8j", 0.0722, 0.2179, 0.5], ["B", "4g", 0.3812, 0.8812, 0]], "relaxed_in": "r²SCAN", "starting_structure": "a calculated one from the Alexandria database"}, "ground_state": {"method": "r²SCAN", "program": "dft", "energy_above_hull_meV_per_atom": 70, "magnetic_order": "none"}, "notes_on_the_results": {"notes": ["The parameters are for atoms at rest. Velocities are for the γ ray of 73 keV. The splitting has the sign of eQVzz, for the ground level's tabulated quadrupole moment Q of +751 mb (Stone, IAEA, INDC(NDS)-0833, 2021). A site's number counts its element's sites in the structure's order.", "By Löwdin's projections in the DFT code, Ir1's d orbitals hold 7.86 electrons, and dxy + dx²−y² − (dxz + dyz)/2 − dz² is −0.03, with z along the axis of Vzz; Ir2's d orbitals hold 7.90 electrons, and dxy + dx²−y² − (dxz + dyz)/2 − dz² is +0.21, with z along the axis of Vzz. These counts move charge from anions to cations, so they compare only between sites with like neighbours, and to about 0.03 electron. A positive imbalance makes Vzz more positive, but uneven p orbitals, which aren't counted, often outweigh it.", "The isomer shift is against Ir metal, from the density at the nucleus by a straight line that is fitted to the measured shifts of 7 sites. So few sites make the known error itself unsure, and five of them are complex ions, which we calculated in salts of our own choice."]}, "run_times": {"this_property": ["r²SCAN single point with electric field gradients (20 atoms, 650 k-points): 3.1 min on 4 vCPUs (Intel Xeon).", "r²SCAN single point with electric field gradients on a coarser k-mesh as a check (20 atoms, 324 k-points): 39 s on 4 vCPUs (Intel Xeon).", "r²SCAN single point (20 atoms, 324 k-points): 26 s on 16 vCPUs (Intel Xeon).", "Together these used 22 vCPU-minutes."]}}